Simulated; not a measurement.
{"formula": "CaSbF5", "space_group": "C2/c", "property": "electric field gradients and quadrupole couplings", "method": {"name": "r²SCAN", "program": "dft", "known_error": "In our tests on 74 crystals, 83 quadrupole couplings of various elements lay typically 10% from the measured ones, and within 25% four times in five, though small ones can be far off."}, "notes": ["The gradients are for atoms at rest. Vzz is the tensor's principal value of largest size. A coupling is the size of eQVzz/h, for the isotope's tabulated quadrupole moment Q (Stone, IAEA, INDC(NDS)-0833, 2021). A site's number counts its element's sites in the structure's order.", "Spin–orbit coupling is left out, which can move the gradients at and beside Sb. In our tests it moved some heavy elements' by next to nothing, and Bi's in Bi₂Se₃ by over half.", "The remaining notes are on the crystal's structure and ground state.", "The gap of a halide in r²SCAN is typically 25 to 35% too narrow, by our tests."], "caution": "Some of these results are doubtful; see the notes after them.", "values": {"sites": {"Ca": {"Vzz_1e21_V_per_m2": -5.01, "asymmetry": 0.83, "isotope": "43Ca", "quadrupole_coupling_size_MHz": 4.95, "highest_NQR_line_MHz": 0.981}, "Sb": {"Vzz_1e21_V_per_m2": -26.0, "asymmetry": 0.66, "Vzz_axis": "along b", "isotope": "121Sb", "quadrupole_coupling_size_MHz": 342, "highest_NQR_line_MHz": 95.6}, "F1": {"Vzz_1e21_V_per_m2": -1.18, "asymmetry": 0.97}, "F2": {"Vzz_1e21_V_per_m2": 11.8, "asymmetry": 0.35}, "F3": {"Vzz_1e21_V_per_m2": 8.83, "asymmetry": 0.05}}}, "structure": {"cell": {"a": 9.031, "b": 7.194, "c": 8.347, "beta": 112.05}, "sites": [["Ca", "4a", 0, 0, 0], ["Sb", "4e", 0, 0.4989, 0.25], ["F", "4e", 0, 0.0827, 0.25], ["F", "8f", 0.0348, 0.3127, 0.5942], ["F", "8f", 0.2348, 0.4404, 0.8953]], "relaxed_in": "r²SCAN", "starting_structure": "a calculated one from the Alexandria database"}, "ground_state": {"method": "r²SCAN", "program": "dft", "energy_above_hull_meV_per_atom": 80, "magnetic_order": "none"}, "notes_on_the_results": {"notes": ["By Löwdin's projections, Sb's p orbital along the axis of Vzz holds 0.64 electrons, and the two across it 0.40 each on average. These counts move charge from anions to cations, so they compare only between sites with like neighbours, and to about 0.03 electron. In our tests such counts followed large changes of a gradient, but not always those of about 10%.", "Where the asymmetry is near 1, Vzz's sign and axis say little.", "The remaining notes are on the crystal's structure and ground state.", "Another structure of this formula, one from the Materials Project in space group Cmcm, lies 69 meV per atom below the crystal."]}, "run_times": {"this_property": ["r²SCAN single point with electric field gradients (14 atoms, 144 k-points): 25 s on 4 vCPUs (Intel Xeon).", "r²SCAN single point (14 atoms, 144 k-points): 52 s on 4 vCPUs (Intel Xeon).", "Together these used 5.1 vCPU-minutes."]}}